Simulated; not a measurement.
{"formula": "BiMgF5", "space_group": "Immm", "property": "relaxed structure and formation energy", "method": {"name": "r²SCAN", "program": "dft", "known_error": "On oxides and halides in our tests, it missed measured formation enthalpies by 0.07 eV per atom and volumes by 1% on average. Its competing phases and elements may have used any of our builds. Put on one zero, their energies agreed within 0.13 meV per atom in nine of ten, but about one magnetic run in fifty ended in another state."}, "notes": ["A learned potential took the relaxation's first steps, and DFT finished it. No distortion of lower symmetry was looked for, except any that an order of spins or orbitals brings, so the crystal may be unstable against one.", "The values with spin–orbit coupling rest on a further run, with no atom moved. All the others leave it out. In our tests on four compounds of Pb, formation energies lay 0.12 eV per atom below measured enthalpies on average without the coupling, and 0.03 below with it.", "The hull is built from a list of measured and predicted phases of these elements, in the same method. Most of those were relaxed by a learned potential and then loosely by DFT, which in a few left the potential's cell as it was.", "Without spin–orbit coupling, which lowers free atoms of Tl, Pb, Bi and Po, the cohesive energy is too high.", "A label such as F1 counts that element's sites, in the structure's order.", "The formation energy is relative to rhombohedral Bi, hcp Mg and F₂ molecules.", "Without spin–orbit coupling, the gap in r²SCAN of a compound of Pb, Bi or Po can be far wider than the real one, as it is in PbTe and Bi₂Te₃.", "With spin–orbit coupling a gap in r²SCAN is usually too narrow, so it needn't be nearer the real one than the gap without."], "structure": {"cell": {"a": 3.901, "b": 6.615, "c": 8.331}, "sites": [["Bi", "2a", 0, 0, 0], ["Mg", "2c", 0.5, 0.5, 0], ["F", "2d", 0.5, 0, 0.5], ["F", "4h", 0, 0.3028, 0.5], ["F", "4i", 0, 0, 0.2627]], "relaxed_in": "r²SCAN", "before_relaxation": {"source": "a calculated one from the Alexandria database", "space_group": "Immm", "cell": {"a": 3.911, "b": 6.762, "c": 8.43}, "sites": [["Bi", "2a", 0, 0, 0], ["Mg", "2c", 0.5, 0.5, 0], ["F", "2d", 0.5, 0, 0.5], ["F", "4h", 0, 0.3038, 0.5], ["F", "4i", 0, 0, 0.261]]}}, "values": {"formation_energy_eV_per_atom": -3.013, "energy_above_hull_meV_per_atom": 123, "cohesive_energy_eV_per_atom": 4.21, "band_gap_eV": 3.92, "gap_is_direct": false, "least_direct_gap_eV": 4.29, "density_g_per_cm3": 5.07, "volume_Å3_per_atom": 15.35, "magnetic_order": "none", "formation_energy_with_spin_orbit_eV_per_atom": -2.925, "band_gap_with_spin_orbit_eV": 3.42, "least_direct_gap_with_spin_orbit_eV": 3.8, "dimensions_of_bonding": 3, "is_polar": false, "nearest_neighbours_Å": {"Mg–F": 1.95, "Bi–F": 2.19}, "neighbours": {"Bi": "6 F (2 at 2.19 and 4 at 2.35 Å) [BiF₆ octahedron, angles 68 to 112°]", "Mg": "6 F (2 at 1.95, 2 at 1.98 and 2 at 2.00 Å) [MgF₆ octahedron]", "F1": "2 Mg at 1.95 Å (180° apart)", "F2": "1 Mg at 2.00 Å and 2 Bi at 2.35 Å", "F3": "1 Mg at 1.98 Å and 1 Bi at 2.19 Å"}, "shortest_distances_of_other_pairs_Å": {"Bi–Mg": 3.84, "Bi–Bi": 3.9, "Mg–Mg": 3.9}, "lowest_mixture_of_other_formulas": [{"formula": "BiF3", "space_group": "Pnma", "share_of_atoms": 0.571, "formation_energy_eV_per_atom": -2.612, "structure_is_from": "the Materials Project"}, {"formula": "MgF2", "space_group": "P4_2/mnm", "share_of_atoms": 0.429, "formation_energy_eV_per_atom": -3.835, "structure_is_from": "the Materials Project"}], "energy_above_that_mixture_meV_per_atom": 123}, "notes_on_the_results": {"notes": ["Through its 6 F, Bi shares edges with 2 Bi, and corners with 6 Mg. Through its 6 F, Mg shares corners with 6 Bi and 2 Mg (Mg–F–Mg 180°).", "Another structure of this formula, one from the Materials Project in space group C2/c, lies 62 meV per atom below the crystal. That structure has a formation energy of −3.075 eV per atom and 15.0 Å³ per atom, and is listed with 14 atoms in its primitive cell. On its own mesh of k-points, that structure's gap is 5.6 eV in r²SCAN.", "No moments survive from a start with parallel spins.", "The band gap is indirect, from the zone-boundary point k = (0.5, 0.5, 0) to the zone-boundary point k = (0, 0.5, 0.5). The least direct gap lies at the zone-boundary point k = (0, 0.5, 0.5). Here k is in the reciprocal axes of the conventional cell."]}, "run_times": {"relaxation_and_ground_state": ["The learned potential PET-MAD, first guess at the structure, which DFT may not use (7 atoms): 23 s on 4 vCPUs (AMD EPYC).", "r²SCAN single point, 3 runs (7 atoms): from 7 s (72 k-points) to 9 s (360 k-points) on 4 vCPUs (Intel Xeon), summing to 25 s.", "r²SCAN relaxation (7 atoms, 96 k-points, 6 steps): 10 s on 4 vCPUs (Intel Xeon).", "r²SCAN single point with band energies, 2 runs (7 atoms, 96 k-points): 6 s (bands at 11 k-points) and 10 s (bands at 102 k-points) on 4 vCPUs (Intel Xeon).", "r²SCAN+SOC single point with band energies (7 atoms, 72 k-points, bands at 11 k-points): 6 s on 4 vCPUs (Intel Xeon).", "r²SCAN+SOC single point with band energies (7 atoms, 72 k-points, with a search for the band edges over many further k-points): 6 s on 16 vCPUs (Intel Xeon).", "Together these used 6.9 vCPU-minutes."]}}